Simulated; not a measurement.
{"formula": "Mn2Rh", "space_group": "Pnma", "property": "plasma frequency and Fermi velocity", "method": {"name": "r²SCAN", "program": "The DFT code and BoltzTraP2 26.3.1", "known_error": "In our tests on 28 metals, its plasma frequencies missed the measured ones by 13% in the median and were mostly too high, most of all in the magnets Fe and FeSn, at 1.7 and 2.6 times the measured."}, "notes": ["BoltzTraP2 interpolated the bands from 210 irreducible k-points. The sums over the Fermi surface are at 300 K, without spin–orbit coupling. The plasma frequency is Drude's, unscreened. All electrons are taken to have one mean free path λ, which isn't calculated. Correlations that make electrons heavier are left out.", "These are the figures of the magnetic order that is given, and can change much with that order.", "The remaining notes are on the crystal's structure and ground state.", "r²SCAN can give a metal moments that are too large, or that the real one lacks, and can choose the wrong order.", "r²SCAN's large moments on Mn made several metals' volumes over 5% too large in our tests."], "values": {"plasma_frequency_eV": 3.16, "rms_fermi_velocity_1e5_m_per_s": 3.71, "resistivity_times_mean_free_path_1e-16_ohm_m2": 19.4, "lowest_plasma_frequency_eV": 2.63, "highest_plasma_frequency_eV": 3.98, "resistivity_times_mean_free_path_along_best_axis_1e-16_ohm_m2": 11.7, "resistivity_times_mean_free_path_along_worst_axis_1e-16_ohm_m2": 30.1}, "structure": {"cell": {"a": 5.421, "b": 3.821, "c": 8.118}, "sites": [["Mn", "4c", 0.1117, 0.25, 0.2627], ["Mn", "4c", 0.1354, 0.25, 0.9185], ["Rh", "4c", 0.1367, 0.25, 0.5883]], "relaxed_in": "r²SCAN", "starting_structure": "a calculated one from the Alexandria database"}, "ground_state": {"method": "r²SCAN", "program": "dft", "energy_above_hull_meV_per_atom": 0, "magnetic_order": "antiferromagnetic"}, "notes_on_the_results": {"notes": ["The plasma frequency is 3.98 eV along b, 2.67 along a and 2.63 along c, with a root mean square of 3.16. On their own k-mesh, these sums have 0.39 states per eV and atom at the Fermi level.", "The resistivity times λ is 11.7 × 10⁻¹⁶ Ω m² along b, 28.3 along a and 30.1 along c, with a harmonic mean of 19.4."]}, "run_times": {"this_property": ["r²SCAN single point with band energies, 3 runs (12 atoms, 528 k-points, spin-polarised): from 28 s (bands at 88 k-points) to 59 s (bands at 320 k-points) on 16 vCPUs (AMD EPYC), summing to 2.3 min.", "BoltzTraP2, band interpolation and Boltzmann transport, 2 runs (12 atoms, 14 bands): 5 s (210 irreducible k-points) and 6 s (88 irreducible k-points) on 4 vCPUs (AMD EPYC).", "Together these used 38 vCPU-minutes."]}}